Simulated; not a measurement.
{"formula": "SiC", "space_group": "F-43m", "property": "a dopant's or impurity's charge states, levels and formation energy", "of": {"defect": "interstitial Ni"}, "series": ["Guests between the atoms in SiC (F-43m)", "Ni between the atoms in different crystals"], "results": {"r²SCAN": {"method": {"name": "r²SCAN supercell at one k-point, searched from several starting structures in PBEsol, corrected for its size, and set against HSE06's band edges, with the energies of the states that are stable or nearly so from a larger supercell of 144 atoms", "program": "VASP 6.6.1 for the supercells and the alignment of the band edges, and our DFT code for the host's permittivities, gap in HSE06 and competing phases, with our own scripts for the search, the relaxations and the size correction", "known_error": "As it's run here, against 10 measured levels of interstitials (all in Si or Ge), this method was 0.08 eV off on average, or 7% of the gap (18% at worst), where guessing mid-gap is 27% off. Any that it didn't find in the gap (2) count as at its edge. That passed our mark. The tests of the method as it's run here weren't blind: the calculation, and our rules for which values count, were refined after results on those cases had been seen, though nothing was fitted to them. Formation energies were checked only for 8 interstitial 3d metals in Si, and were 0.43 eV (16%) from measured ones on average, and mostly too low.", "formation_energies": "They are VASP's, all raised by 0.01 eV, which is our DFT code's difference from it on single points at a charge of 0, each with its own elements. That is because VASP's PAW files here are lighter."}, "values": {"host_band_gap_in_HSE06_eV": 2.23, "stable_charges": [2, 1, 0], "further_charges_may_be_stable": true, "transition_levels": [{"charges": "+2/+1", "above_valence_band_eV": 0.18, "below_conduction_band_eV": 2.05}, {"charges": "+1/0", "above_valence_band_eV": 0.68, "below_conduction_band_eV": 1.54}], "formation_energy_with_fermi_level_at_valence_band_top_eV": {"+2": 3.34, "+1": 3.52, "0": 4.21}, "formation_energy_with_fermi_level_in_mid_gap_eV": 4.21, "growth_for_these_energies": {"favours_the_defect": "most", "chemical_potentials_from_elements_at_0_K_eV": {"Ni": -0.49}, "in_equilibrium_with": ["elemental C", "solid Ni₂Si from the Materials Project"]}, "unpaired_electrons": {"+2": 2, "+1": 1, "0": 0}}, "bader_charges": {"method": "Bader's partition of r²SCAN's density in our DFT code, on VASP's structures and spins, in units of e. They are usually much smaller than formal charges.", "by_the_cell's_charge": {"+2": {"guest": 0.33, "nearest_neighbours": [{"element": "Si", "count": 6, "mean_charge": 2.84, "in_the_perfect_crystal": 2.89}, {"element": "C", "count": 4, "mean_charge": -2.65, "in_the_perfect_crystal": -2.89}]}, "+1": {"guest": 0.11, "nearest_neighbours": [{"element": "Si", "count": 6, "mean_charge": 2.84, "in_the_perfect_crystal": 2.89}, {"element": "C", "count": 4, "mean_charge": -2.73, "in_the_perfect_crystal": -2.89}]}, "0": {"guest": -0.05, "nearest_neighbours": [{"element": "Si", "count": 6, "mean_charge": 2.83, "in_the_perfect_crystal": 2.89}, {"element": "C", "count": 4, "mean_charge": -2.8, "in_the_perfect_crystal": -2.89}]}}}, "second_code": {"method": "Our DFT code repeated the stable states in r²SCAN as single points on VASP's structures and spins, with its own PAW files and its own energies of the elements. It then searched each for a lower electronic state, with the spin free and the atoms held. The structures, the band edges, any change in a larger supercell and any hydrogen-like estimate are taken from the first calculation, so those aren't checked.", "levels_above_valence_band": {"(+2/+1)": {"VASP_eV": 0.18, "dft_eV": 0.19, "difference_as_percent_of_the_gap": 0.7}, "(+1/0)": {"VASP_eV": 0.68, "dft_eV": 0.69, "difference_as_percent_of_the_gap": 0.4}}, "formation_energy_from_the_elements_in_mid_gap": {"VASP_eV": 3.7, "dft_eV": 3.71, "difference_as_percent": 0.2}, "search_by_charge": {"+2": "It found no state more than 0.05 eV lower.", "+1": "It found no state more than 0.05 eV lower.", "0": "It found no state more than 0.05 eV lower."}}, "g0w0": {"method": "Our DFT code ran G₀W₀ from r²SCAN, without spin–orbit coupling, on the host's own cell, with a k-mesh of 6×6×6, and on the defect's closed shells, with the supercell's 72 sites and one k-point. A closed shell's quasiparticle gives the level with the atoms held, and our own code corrects that for the cell's size, taking its charge as a point. VASP's energy of the relaxation that follows is added where an electron leaves, and subtracted where one arrives. A level that takes several electrons at once is the mean of its steps. These levels weren't converged in the cell's size or checked against measurements, and a d or f level can depend strongly on the functional from which G₀W₀ starts.", "host's_gap_eV": 2.59, "levels": {"(+1/0)": {"r²SCAN's_level_as_percent_of_HSE06's_gap": 31, "G₀W₀'s_level_above_its_valence_band_eV": 0.65, "as_percent_of_its_gap": 25, "steps": [{"from_charge": 0, "to_charge": 1, "G₀W₀'s_level_with_the_atoms_held_eV": 0.48, "r²SCAN's_relaxation_energy_eV": 0.19, "change_in_a_larger_supercell_eV": -0.02}]}}}}, "HSE06": {"method": {"name": "HSE06 supercell at one k-point, with the atoms relaxed from where r²SCAN left them after a search in PBEsol, and corrected for its size, with r²SCAN's changes of energy in a larger supercell of 144 atoms", "program": "Our DFT code, after the semilocal runs in VASP 6.6.1, with our own scripts for the search, the relaxations and the size correction", "known_error": "As it's run here, against 9 measured levels of interstitials (all in Si or Ge), this method was 0.13 eV off on average, or 12% of the gap (28% at worst), where guessing mid-gap is 26% off. Any that it didn't find in the gap (2) count as at its edge. That missed our pass mark, since it lacked over a fifth of the levels. It gave no value for 1 more. The tests of the method as it's run here weren't blind: the calculation, and our rules for which values count, were refined after results on those cases had been seen, though nothing was fitted to them."}, "values": {"host_band_gap_eV": 2.23, "stable_charges": [1, 0], "further_charges_may_be_stable": true, "transition_levels": [{"charges": "+1/0", "above_valence_band_eV": 0.66, "below_conduction_band_eV": 1.57}], "capture_of_a_carrier": {"charge_before": 1, "captures": "electron", "zero_phonon_line_eV": 1.57, "relaxation_energy_eV": 0.33, "mean_phonon_energy_meV": 94, "huang_rhys_factor": 3.5, "classical_barrier_to_nonradiative_capture_eV": 1.16, "emission_peak_if_radiative_eV": 1.24, "emission_width_at_300_K_eV": 0.43}}}, "DD-RSH-CAM": {"method": {"name": "DD-RSH-CAM supercell at one k-point, with the atoms relaxed from where r²SCAN left them after a search in PBEsol, and corrected for its size, with r²SCAN's changes of energy in a larger supercell of 144 atoms", "program": "Our DFT code, after the semilocal runs in VASP 6.6.1, with our own scripts for the search, the relaxations and the size correction", "known_error": "As it's run here, against 9 measured levels of interstitials (all in Si or Ge), this method was 0.23 eV off on average, or 20% of the gap (54% at worst), and mostly too high, where guessing mid-gap is 26% off. Any that it didn't find in the gap (2) count as at its edge. That missed our pass mark, since it lacked over a fifth of the levels. It gave no value for 1 more. The tests of the method as it's run here weren't blind: the calculation, and our rules for which values count, were refined after results on those cases had been seen, though nothing was fitted to them."}, "values": {"host_band_gap_eV": 2.44, "stable_charges": [2, 1, 0], "further_charges_may_be_stable": true, "transition_levels": [{"charges": "+2/+1", "above_valence_band_eV": 0.54, "below_conduction_band_eV": 1.9}, {"charges": "+1/0", "above_valence_band_eV": 1.68, "below_conduction_band_eV": 0.77}]}}}, "formation_energy_from_the_elements_in_mid_gap": {"about": "The guest comes from its element at 0 K, and any atom that it replaces returns to its own, so no compound limits their chemical potentials. The Fermi level is in the middle of HSE06's gap, and each method has its own lowest charge there. The elements have r²SCAN's structures and magnetic orders in each method, but for weak moments and moves worth under 0.05 eV, and any change that r²SCAN found in a larger supercell is added in each. Unless it's noted otherwise, the r²SCAN and rev-vdW-DF2 values are VASP's, shifted by our DFT code's difference from it on single points in r²SCAN. The HSE06 value comes from the same code and supercells as its levels, with no dispersion forces. The rev-vdW-DF2 value comes from single points in VASP on r²SCAN's structures and spins, at each charge within 0.5 eV of the lowest in r²SCAN. HSE06's and rev-vdW-DF2's formation energies haven't been checked against measurements. HSE06's value rests on elemental Ni, and a hybrid is poorly suited to a magnetic metal.", "r²SCAN": {"program": "VASP, shifted towards our DFT code", "charge": 0, "energy_eV": 3.71}, "HSE06": {"program": "our DFT code", "charge": 0, "energy_eV": 3.48, "by_charge_with_fermi_level_at_valence_band_top_eV": {"+1": 2.82, "0": 3.48}}, "rev-vdW-DF2": {"program": "VASP, shifted towards our DFT code", "charge": 0, "energy_eV": 3.64}, "agreement": {"on_the_sign": "they agree", "spread_eV": 0.23, "spread_as_percent_of_the_mean_size": 6}}, "explaining_quantities": {"about": "These are for the first supercell, and the charges that came out stable, except those whose energy is only an estimate. Each functional relaxes from the last one's structure, and stops once it's predicted to gain under 8 meV more (16 in r²SCAN, after its first step), so distances may be a few hundredths of an Å off its own minimum, or still the last one's. One k-point can split bonds that should be equal, by as much as 6% for a soft centre in a narrow gap, and so a splitting of that size doesn't show a real distortion. A guest's move off its site may be false too. Orbitals are Kohn–Sham ones at the supercell's one k-point, which misses the band edges, and count from that functional's own valence-band top with no correction for the cell's charge, so they aren't transition levels. The nearest atoms needn't all be bonded.", "host_band_edges_on_r²SCAN's_structure_with_the_mean_potentials_aligned": {"r²SCAN": {"valence_band_top_eV": 0.0, "conduction_band_bottom_eV": 1.72}, "HSE06": {"valence_band_top_eV": -0.49, "conduction_band_bottom_eV": 1.74}}, "host_static_permittivity_in_r²SCAN_principal_values": [9.9, 9.9, 9.9], "r²SCAN": {"moments_and_shares": "within VASP's atomic spheres", "by_charge": {"+2": {"nearest_atoms_Å": {"C": [1.94, 1.95, 1.95, 1.95], "Si": [2.28, 2.3, 2.31, 2.31, 2.31, 2.32]}, "largest_move_of_a_host_atom_Å": 0.14, "the_cell's_moment_μB": 2, "moment_on_the_guest_μB": 0.76, "highest_filled_orbital": {"eV": -0.11, "percent_on_the_guest": 12}, "lowest_empty_orbital": {"eV": 0.24, "percent_on_the_guest": 52}}, "+1": {"no_atom_moved_in_this_functional": true, "nearest_atoms_Å": {"C": [1.95, 1.96, 1.98, 1.99], "Si": [2.24, 2.26, 2.27, 2.28, 2.29, 2.32]}, "largest_move_of_a_host_atom_Å": 0.1, "the_cell's_moment_μB": 1, "moment_on_the_guest_μB": 0.39, "highest_filled_orbital": {"eV": 0.07, "percent_on_the_guest": 49}, "lowest_empty_orbital": {"eV": 0.43, "percent_on_the_guest": 46}}, "0": {"no_atom_moved_in_this_functional": true, "nearest_atoms_Å": {"C": [1.98, 1.98, 1.98, 1.98], "Si": [2.26, 2.26, 2.26, 2.26, 2.26, 2.27]}, "largest_move_of_a_host_atom_Å": 0.09, "the_cell's_moment_μB": 0, "highest_filled_orbital": {"eV": 0.35, "percent_on_the_guest": 44}, "lowest_empty_orbital": {"eV": 2.55, "percent_on_the_guest": 19}}}}, "HSE06": {"moments_and_shares": "Hirshfeld's and Voronoi's, in our DFT code", "by_charge": {"+1": {"nearest_atoms_Å": {"C": [1.93, 1.96, 1.97, 1.99], "Si": [2.25, 2.27, 2.28, 2.3, 2.32, 2.34]}, "largest_move_of_a_host_atom_Å": 0.12, "the_cell's_moment_μB": 1, "moment_on_the_guest_μB": 0.66, "highest_filled_orbital": {"eV": -0.08, "percent_on_the_guest": 5}, "lowest_empty_orbital": {"eV": 1.63, "percent_on_the_guest": 41}}, "0": {"nearest_atoms_Å": {"C": [1.98, 1.98, 1.98, 1.99], "Si": [2.25, 2.25, 2.25, 2.25, 2.25, 2.26]}, "largest_move_of_a_host_atom_Å": 0.1, "the_cell's_moment_μB": 0, "highest_filled_orbital": {"eV": 0.22, "percent_on_the_guest": 21}, "lowest_empty_orbital": {"eV": 3.08, "percent_on_the_guest": 4}}}}, "DD-RSH-CAM": {"moments_and_shares": "Hirshfeld's and Voronoi's, in our DFT code", "by_charge": {"+2": {"nearest_atoms_Å": {"C": [1.93, 1.94, 1.95, 1.96], "Si": [2.33, 2.34, 2.34, 2.34, 2.34, 2.34]}, "largest_move_of_a_host_atom_Å": 0.17, "the_cell's_moment_μB": 2, "moment_on_the_guest_μB": 1.51, "highest_filled_orbital": {"eV": -0.25, "percent_on_the_guest": 1}, "lowest_empty_orbital": {"eV": 2.31, "percent_on_the_guest": 32}}, "+1": {"nearest_atoms_Å": {"C": [1.95, 1.96, 1.97, 1.98], "Si": [2.27, 2.28, 2.29, 2.31, 2.32, 2.33]}, "largest_move_of_a_host_atom_Å": 0.13, "the_cell's_moment_μB": 1, "moment_on_the_guest_μB": 0.89, "highest_filled_orbital": {"eV": -0.12, "percent_on_the_guest": 11}, "lowest_empty_orbital": {"eV": 2.81, "percent_on_the_guest": 16}}, "0": {"nearest_atoms_Å": {"C": [1.98, 1.98, 1.98, 1.99], "Si": [2.24, 2.25, 2.25, 2.25, 2.25, 2.25]}, "largest_move_of_a_host_atom_Å": 0.1, "the_cell's_moment_μB": 0, "highest_filled_orbital": {"eV": 0.16, "percent_on_the_guest": 16}, "lowest_empty_orbital": {"eV": 3.31, "percent_on_the_guest": 4}}}}}, "structure": {"host": {"relaxed_in": "r²SCAN", "relaxed_by": "our DFT code", "cell": {"a": 4.357}, "sites": [["Si", "4a", 0, 0, 0], ["C", "4c", 0.25, 0.25, 0.25]], "starting_structure": "a measured one from the Crystallography Open Database"}, "defect_in_r²SCAN": {"supercell_vectors_Å": [[0.0, -4.357, 8.713], [8.713, 0.0, 4.357], [-4.357, 8.713, 0.0]], "the_16_nearest_atoms_from_the_guest_by_charge_Å": {"+2": [["C", -1.13, -1.09, -1.14], ["C", -1.1, 1.14, 1.13], ["C", 1.15, -1.09, 1.14], ["C", 1.13, 1.13, -1.12], ["Si", 0.01, -2.28, 0.0], ["Si", -2.3, 0.0, -0.02], ["Si", -0.01, 0.0, -2.31], ["Si", 0.01, 2.31, 0.0], ["Si", 0.03, 0.01, 2.31], ["Si", 2.32, 0.0, 0.02], ["C", -1.09, -3.27, 1.1], ["C", 1.11, -3.27, -1.1], ["C", -1.09, -1.08, 3.29], ["C", -3.28, -1.09, 1.11], ["C", -3.28, 1.13, -1.1], ["C", 1.11, -1.09, -3.29]], "+1": [["C", -1.13, -1.09, -1.14], ["C", 1.16, -1.08, 1.15], ["C", -1.1, 1.2, 1.13], ["C", 1.14, 1.19, -1.11], ["Si", 0.01, -2.24, 0.0], ["Si", -2.26, 0.03, -0.01], ["Si", 0.0, 0.03, -2.27], ["Si", 0.02, 0.03, 2.28], ["Si", 2.29, 0.03, 0.01], ["Si", 0.02, 2.32, 0.0], ["C", -1.09, -3.24, 1.11], ["C", 1.11, -3.24, -1.1], ["C", -3.27, -1.06, 1.1], ["C", -1.09, -1.06, 3.28], ["C", 1.11, -1.06, -3.28], ["C", -3.27, 1.15, -1.09]], "0": [["C", -1.14, -1.14, -1.14], ["C", -1.14, 1.14, 1.15], ["C", 1.15, 1.14, -1.14], ["C", 1.15, -1.14, 1.14], ["Si", -2.26, 0.0, 0.0], ["Si", 0.0, 0.0, -2.26], ["Si", 0.01, 2.26, 0.0], ["Si", 0.0, -2.26, 0.0], ["Si", 0.01, 0.0, 2.26], ["Si", 2.27, 0.0, 0.0], ["C", -3.28, -1.1, 1.1], ["C", -3.28, 1.1, -1.1], ["C", -1.1, -1.1, 3.28], ["C", -1.09, 3.28, -1.1], ["C", -1.1, 1.1, -3.28], ["C", 1.11, 3.28, 1.1]]}}}, "notes": {"on all the methods": ["Charges from +4 to 0 were calculated, in a supercell of 72 atoms whose images lie 9.7 Å apart. There, at one mean-value k-point, away from Γ, VASP relaxed 74 defect structures with PBEsol, and then, with r²SCAN, the best at each charge that the defect held. A relaxation stops, often at its first step in the second functional, once it is predicted to gain under 4 meV more in the first or 8 meV in the second (16 after its first step), and that gain is counted. One that runs out of steps may have up to 50 meV left. The size correction (after Kumagai and Oba) uses a static permittivity of 9.9. Of the structures in PBEsol, 48 began from random places, at charges of +3, +2, +1 and 0, and four of these came to no usable end. Where PBEsol left other forms near the best there, the lowest few were relaxed in r²SCAN too. That stage found no clearly lower state that is counted.", "Only its likeliest places and some random ones were calculated, so a lower one may have been missed.", "A guest that takes a host atom's site, and leaves that atom between the others, can count as this defect too, but the search often misses such forms. The values aren't compared with those of the two as separate defects, which may cost less.", "Only the nearest neighbours are listed, so longer bonds may be left out.", "Every value leaves out spin–orbit coupling, which in r²SCAN hardly changes the host's gap.", "The host was relaxed with its symmetry kept. On a coarser k-mesh that both codes took, VASP's gap with the supercell's PAW files differs from our DFT code's in HSE06 by +0.004 eV (+0.2%), and in DD-RSH-CAM by +0.025 eV (+1.0%).", "DD-RSH-CAM's share of exact exchange comes from the electronic permittivity in r²SCAN, and wasn't made self-consistent. Fitted to the screening in the random-phase approximation on r²SCAN's bands, its inverse range is 1.45 Å⁻¹.", "The search can still miss a lower structure. In 91 settled defects of a random sample, twelve further random starting structures at each charge that they held lowered the least energy at some Fermi level by over 0.1 eV in 11, in r²SCAN's first supercell. The median of those falls was 0.4 eV (17% of the gap), and the largest 1.9 eV. Counting unstable charges too, 27 of 424 states fell by over 0.1 eV. This record's values include no such further random structures.", "To scale any error here, 0.1 eV is 4.5% of this crystal's gap in HSE06. The tests and other runs of ours that the methods' notes cite mostly used earlier builds of the programs."], "on r²SCAN": ["Aligned by the mean electrostatic potential, HSE06's valence-band top lies 0.49 eV below r²SCAN's, and its conduction-band bottom 0.01 eV above r²SCAN's, whose gap is 1.72 eV with the supercell's settings. Unless it is said below, a deep level stays put while those edges move, so its depth changes by that edge's shift.", "With r²SCAN, VASP also relaxed the states that are stable or nearly so in a larger supercell, of 144 atoms whose images lie 12.7 Å apart, and corrected them likewise. That changed their energies by −0.01 eV at +2, +0.04 eV at +1 and +0.02 eV at 0. The results include those changes, while the structures and the relaxation that follows a capture are the first cell's. Any other charge takes the change of the nearest one that was repeated. Counting from the valence-band top, the first cell alone gave (+2/+1) at 0.12 eV; (+1/0) at 0.71 eV.", "At a charge of +2, with two unpaired electrons and 49% of the atoms' spin on one Ni, it has 4 C at 1.95 Å and 6 Si at 2.28 to 2.32 Å. At a charge of +1, with one unpaired electron and 48% of the atoms' spin on one Ni, it has 4 C at 1.95 to 1.99 Å and 6 Si at 2.24 to 2.32 Å. At a charge of 0, it has 4 C at 1.98 Å and 6 Si at 2.26 Å.", "From its element at 0 K, whatever else that would form, it costs 0.49 eV less.", "Of that relaxation, 0.10 eV is the correction for the cell's size, mostly for the ions' polarisation beyond it. The motion and its forces are only those within the cell. By the forces that set off that motion, the phonons' mean energy is 94 meV, and so the Huang–Rhys factor is 2.2. That makes the band 0.33 eV wide at half its height in the cold, and 0.34 eV at 300 K. The two states' parabolas cross 2.2 eV up, which is the classical barrier to capture without light. Any error in HSE06's gap passes into these energies. Stiff modes rule the phonons' mean energy, so the Huang–Rhys factor is a lower bound. This isn't the light of a transition within Ni's own d or f shells, which wasn't calculated. In our tests of an earlier version of this method in GaN, emission peaks were 0.15 to 0.9 eV too low, or 4 to 26% of its gap.", "Where Ni has a partly filled d or f shell, its levels are less sure, since r²SCAN misplaces such a shell. No run was made at a negative charge, since the search stops where PBEsol shows no level of the defect's own for more electrons, so such a state isn't ruled out. That near the valence-band top, and at so high a charge, (+2/+1) may not lie in the gap at all, given the error of the correction for the cell's size.", "These numbers aren't settled, and are only for information. With the Fermi level at the valence-band top, the formation energy came out at 5.33 eV at a charge of +4 and 3.83 eV at +3.", "The level (+2/+1) lies inside r²SCAN's own valence band, and would leave the gap if it moved with that edge to HSE06's.", "The chemical potentials rest on energies at 0 K in r²SCAN, by our DFT code, of the elements, the host and any competing phases, each relaxed within its symmetry and searched for lower magnetic states in small cells. Those phases were picked from lists of known and predicted crystals by earlier calculations and learned potentials' estimates, so one may have been missed. Unmeasured cells that seem to be only the host with a little of the guest weren't counted."], "on HSE06": ["Our DFT code then relaxed the perfect cell and five of the defect's structures in HSE06, on the same lattice. The perfect cell's atoms hardly moved. The valence-band top is the perfect cell's highest level, moved by HSE06's step from its k-point to the true top, and the gap of 2.2 eV is HSE06's by our DFT code.", "At each structure's end our DFT code searched for a lower electronic state, with the net spin free. The atoms were held in that search, so it can miss a state that is lower only once they have moved. For the states that count it found none more than 0.03 eV lower.", "With r²SCAN, VASP also relaxed the states that are stable or nearly so in a larger supercell, of 144 atoms whose images lie 12.7 Å apart, and corrected them likewise. That changed their energies by −0.01 eV at +2, +0.04 eV at +1 and +0.02 eV at 0. HSE06 wasn't run in that cell, and its energies at those charges are given the same changes. Any other charge takes the change of the nearest one that was repeated.", "As the Fermi level rises through the gap, the defect's charge goes from +1 to 0. (+1/0) lies 0.66 eV above the valence-band top and 1.57 eV below the conduction-band bottom. No negative state was found to be stable in the gap.", "Counting from the valence-band top, the study from r²SCAN's energies, in the same gap, has (+2/+1) at 0.18 eV; (+1/0) at 0.68 eV.", "At a charge of +1, with one unpaired electron and 66% of the atoms' spin on one Ni, it has 4 C at 1.93 to 1.99 Å and 6 Si at 2.25 to 2.34 Å. At a charge of 0, it has 4 C at 1.98 Å and 6 Si at 2.25 Å.", "In HSE06 some of the charge is in a band at a charge of +4, so that state is left out.", "The defect's own relaxation in HSE06 gained 0.02 eV at +3, 0.03 eV at +2, 0.03 eV at +1 and 0.01 eV at 0.", "At a charge of +1 the defect can capture an electron from the conduction-band bottom, which frees 1.57 eV. The atoms then move, by 0.7 amu^½ Å in mass-weighted distance, and give 0.33 eV to phonons, so the emission peaks at 1.24 eV. Of that relaxation, 0.11 eV is the correction for the cell's size, mostly for the ions' polarisation beyond it. The motion and its forces are only those within the cell. By the forces that set off that motion, the phonons' mean energy is 94 meV, and so the Huang–Rhys factor is 3.5. That makes the band 0.41 eV wide at half its height in the cold, and 0.43 eV at 300 K. The two states' parabolas cross 1.2 eV up, which is the classical barrier to capture without light. Any error in HSE06's gap passes into these energies. Stiff modes rule the phonons' mean energy, so the Huang–Rhys factor is a lower bound. This isn't the light of a transition within Ni's own d or f shells, which wasn't calculated. This hybrid's light, as it's calculated here, wasn't checked against measurement.", "Where Ni has a partly filled d or f shell, its levels are less sure, since its starting structures and spins come from semilocal functionals, and a hybrid too can misplace such a shell. No run was made at a negative charge, since the search stops where PBEsol shows no level of the defect's own for more electrons, so such a state isn't ruled out."], "on DD-RSH-CAM": ["Our DFT code then relaxed the perfect cell and five of the defect's structures in DD-RSH-CAM, on the same lattice. The perfect cell's atoms hardly moved. The valence-band top is the perfect cell's highest level, moved by DD-RSH-CAM's step from its k-point to the true top, and the gap of 2.4 eV is DD-RSH-CAM's by our DFT code. DD-RSH-CAM's share of exact exchange falls from 100% at short range to 15% at long range, which is the inverse of the crystal's electronic permittivity, and is half way between at 0.3 Å.", "At each structure's end our DFT code searched for a lower electronic state, with the net spin free. The atoms were held in that search, so it can miss a state that is lower only once they have moved. For the states that count it found none more than 0.03 eV lower.", "With r²SCAN, VASP also relaxed the states that are stable or nearly so in a larger supercell, of 144 atoms whose images lie 12.7 Å apart, and corrected them likewise. That changed their energies by −0.01 eV at +2, +0.04 eV at +1 and +0.02 eV at 0. DD-RSH-CAM wasn't run in that cell, and its energies at those charges are given the same changes. Any other charge takes the change of the nearest one that was repeated.", "No negative state was found to be stable in the gap.", "Counting from the valence-band top, the study from r²SCAN's energies, in HSE06's gap of 2.2 eV, has (+2/+1) at 0.18 eV; (+1/0) at 0.68 eV.", "At a charge of +2, with two unpaired electrons and 76% of the atoms' spin on one Ni, it has 4 C at 1.94 Å and 6 Si at 2.34 Å. At a charge of +1, with one unpaired electron and 84% of the atoms' spin on one Ni, it has 4 C at 1.95 to 1.98 Å and 6 Si at 2.27 to 2.33 Å. At a charge of 0, it has 4 C at 1.98 Å and 6 Si at 2.25 Å.", "In DD-RSH-CAM some of the charge is in a band at a charge of +4 and +3, so those are left out.", "The defect's own relaxation in DD-RSH-CAM gained 0.10 eV at +2, 0.05 eV at +1 and 0.01 eV at 0.", "Of that relaxation, 0.12 eV is the correction for the cell's size, mostly for the ions' polarisation beyond it. The motion and its forces are only those within the cell. By the forces that set off that motion, the phonons' mean energy is 92 meV, and so the Huang–Rhys factor is 4.9. That makes the band 0.48 eV wide at half its height in the cold, and 0.49 eV at 300 K. The two states' parabolas cross 0.83 eV up, which is the classical barrier to capture without light. Any error in DD-RSH-CAM's gap passes into these energies. Stiff modes rule the phonons' mean energy, so the Huang–Rhys factor is a lower bound. This isn't the light of a transition within Ni's own d or f shells, which wasn't calculated. This hybrid's light, as it's calculated here, wasn't checked against measurement.", "Where Ni has a partly filled d or f shell, its levels are less sure, since its starting structures and spins come from semilocal functionals, and a hybrid too can misplace such a shell. No run was made at a negative charge, since the search stops where PBEsol shows no level of the defect's own for more electrons, so such a state isn't ruled out."]}, "run_times": ["HSE06 single point, with a search for lower states, in our DFT code (72 atoms): 85 s on 8 vCPUs (AMD EPYC).", "HSE06 relaxation, with a search for lower states, in our DFT code, 4 runs (72 to 73 atoms): 34 to 857 s each on 8 vCPUs (AMD EPYC, Intel Xeon).", "HSE06 band edges of the host in our DFT code (2 atoms): 5 s on 16 vCPUs (AMD EPYC).", "HSE06 relaxation, with a search for lower states, in our DFT code, 2 runs (73 atoms): 15 to 21 s each on one H200.", "DD-RSH-CAM single point, with a search for lower states, in our DFT code (72 atoms): 107 s on 8 vCPUs (AMD EPYC).", "DD-RSH-CAM relaxation, with a search for lower states, in our DFT code, 3 runs (72 to 73 atoms): 48 to 1,108 s each on 8 vCPUs (AMD EPYC, Intel Xeon).", "DD-RSH-CAM band edges of the host in our DFT code (2 atoms): 7 s on 16 vCPUs (AMD EPYC).", "DD-RSH-CAM relaxation, with a search for lower states, in our DFT code, 3 runs (73 atoms): 39 to 68 s each on one H200.", "HSE06 single point, with a search for lower states, in our DFT code (73 atoms): 8 s on one H200.", "DD-RSH-CAM single point, with a search for lower states, in our DFT code (73 atoms): 36 s on one H200.", "HSE06 single point of a reference in our DFT code (1 atoms): 65 s on 8 vCPUs (AMD EPYC).", "r²SCAN single point, with a search for lower states, in our DFT code, 4 runs (72 to 73 atoms): 32 to 120 s each on 8 vCPUs (AMD EPYC, Intel Xeon).", "r²SCAN single point of a reference in our DFT code (1 atoms): 4 s on 8 vCPUs (AMD EPYC).", "G₀W₀ of the host in our DFT code (2 atoms): 13 s on 16 vCPUs (AMD EPYC).", "G₀W₀ of a doped supercell in our DFT code (73 atoms): 24 s on 16 vCPUs (Intel Xeon)."]}